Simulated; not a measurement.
{"formula": "La2CrO6", "space_group": "C2/c", "property": "lattice thermal conductivity", "of": {"temperature_K": 300}, "method": {"name": "the phonons' Boltzmann equation with three-phonon, four-phonon and isotope scattering, and wave-like tunnelling between branches, on forces from r²SCAN", "program": "The DFT code, and phono3py 4.13, with our own scripts for the force constants, the four-phonon rates and the isotopes' scattering", "known_error": "In our test of r²SCAN near 300 K on 44 crystals that are bonded in three dimensions, it lay typically 13% above single crystals' measured values and 50% above polycrystals', and one in ten was off by a factor of 2. Our first tests had four-phonon rates from the quartic constants alone. With this record's method, on r²SCAN's or r²SCAN+rVV10's forces from the DFT code, 68 crystals' conductivities near 300 K lay a median of 12% above their measured values, and missed them by a factor of 1.3 on average. Most of those have no molecular ion."}, "notes": ["The conductivity is a mean over directions, for the perfect lattice as it is at 0 K, whether or not that survives to this temperature.", "The force constants were fitted to the forces in 78 randomly displaced supercells, with Born charges found by perturbation theory with r²SCAN.", "The strongest bonds set the cubic forces' share, which says little of a loosely held atom.", "The carriers' medians are weighted by the heat that each mode carries, and that of the free path needn't be the product of the other two. These medians follow whichever modes still carry the heat, so more scattering can raise them.", "Branches are counted from the lowest at each wavevector.", "The phonons' mesh has 462 wavevectors, and a listed mode's share of the heat is that of all its equivalent wavevectors together. The modes nearest Γ also stand for the longer waves that the mesh misses, so their shares, and those of the lowest frequencies, depend on the mesh.", "Tunnelling between branches is in the conductivity, and is left out of the shares of the heat and of the medians.", "The grains' walls are taken to scatter every phonon. The values by axis within one grain have the bulk crystal's tunnelling.", "An element's sites are numbered in the order in which the structure lists them.", "Wavevectors q are in the reciprocal axes of the conventional cell.", "The remaining notes are on the crystal's structure and ground state.", "The gap in r²SCAN is typically 20 to 30% too narrow, by our tests."], "structure": {"cell": {"a": 14.443, "b": 4.403, "c": 8.447, "beta": 107.29}, "sites": [["La", "8f", 0.1697, 0.0077, 0.0847], ["Cr", "4e", 0, 0.4581, 0.25], ["O", "8f", 0.0013, 0.2368, 0.4074], ["O", "8f", 0.0978, 0.3329, 0.7976], ["O", "8f", 0.2437, 0.4791, 0.622]], "relaxed_in": "r²SCAN", "starting_structure": "a measured one from the Crystallography Open Database"}, "values": {"conductivity_W_per_m_K": 2.5, "conductivity_by_axis_W_per_m_K": {"a": 1.8, "b": 2.7, "c": 3.0}, "principal_conductivities_W_per_m_K": [1.6, 2.7, 3.0], "isotopically_pure_conductivity_W_per_m_K": 2.5, "conductivity_in_100_nm_grains_W_per_m_K": 2.1, "conductivity_by_axis_within_one_100_nm_grain_W_per_m_K": {"a": 1.5, "b": 2.3, "c": 2.6}, "frequency_below_which_heat_is_carried_in_100_nm_grains_cm-1": {"50%": 77, "90%": 385}, "percent_of_heat_by_the_lowest_three_branches_in_100_nm_grains": 50, "lattice_thermal_diffusivity_mm2_per_s": 1.1, "isochoric_heat_capacity_MJ_per_m3_K": 2.27, "heat_carriers": {"median_free_path_nm": 9.0, "median_speed_km_per_s": 2.3, "median_lifetime_ps": 4.1, "percent_of_heat_capacity_that_carries_half_the_heat": 1.7}, "frequency_below_which_heat_is_carried_cm-1": {"50%": 66, "90%": 355}, "percent_of_heat_by_frequency_cm-1": {"0 to 50": 38, "50 to 100": 30, "100 to 150": 12, "150 to 200": 4, "200 to 250": 0, "250 to 300": 2, "300 to 350": 4, "350 to 400": 3, "400 to 450": 2, "450 to 500": 2, "over 500": 4}, "percent_of_heat_by_branch": {"1": 16, "2": 22, "3": 19, "4": 4, "5": 3, "6": 2, "7 to 54": 32}, "modes_that_carry_the_most_heat": [{"branch": 3, "at": "q = (0, 1/11, 0)", "equivalent_wavevectors": 2, "frequency_cm-1": 36, "speed_km_per_s": 5.1, "lifetime_ps": 18, "percent_of_heat": 2.9}, {"branch": 3, "at": "q = (0, 1/11, 1/7)", "equivalent_wavevectors": 4, "frequency_cm-1": 50, "speed_km_per_s": 5.2, "lifetime_ps": 9.4, "percent_of_heat": 2.6}, {"branch": 3, "at": "q = (0, 0, 1/7)", "equivalent_wavevectors": 2, "frequency_cm-1": 31, "speed_km_per_s": 5.2, "lifetime_ps": 18, "percent_of_heat": 2.4}, {"branch": 2, "at": "q = (0, 1/11, 0)", "equivalent_wavevectors": 2, "frequency_cm-1": 23, "speed_km_per_s": 3.3, "lifetime_ps": 29, "percent_of_heat": 1.9}, {"branch": 3, "at": "q = (1/3, 0, 0)", "equivalent_wavevectors": 2, "frequency_cm-1": 39, "speed_km_per_s": 4.7, "lifetime_ps": 11, "percent_of_heat": 1.7}, {"branch": 2, "at": "q = (0, 0, 1/7)", "equivalent_wavevectors": 2, "frequency_cm-1": 19, "speed_km_per_s": 3.3, "lifetime_ps": 33, "percent_of_heat": 1.7}, {"branch": 2, "at": "q = (0, 1/11, 1/7)", "equivalent_wavevectors": 4, "frequency_cm-1": 24, "speed_km_per_s": 2.6, "lifetime_ps": 24, "percent_of_heat": 1.6}, {"branch": 1, "at": "q = (0, 0, 1/7)", "equivalent_wavevectors": 2, "frequency_cm-1": 15, "speed_km_per_s": 3.1, "lifetime_ps": 27, "percent_of_heat": 1.2}], "heat_capacity_weighted_anharmonic_linewidth_percent_of_frequency": 2.5, "cubic_forces_at_classical_thermal_displacements_percent_of_harmonic": 15, "four_phonon_percent_of_heat_carrying_phonons_scattering": 12, "tunnelling_percent_of_conductivity": 14}, "ground_state": {"method": "r²SCAN", "program": "dft", "energy_above_hull_meV_per_atom": 0, "magnetic_order": "none"}, "notes_on_the_results": {"notes": ["The isotopes' scattering is by Tamura's formula, with each atom's density of modes from our own sum over 18,518 wavevectors, in place of phono3py's widths.", "The four-phonon rates are our own sum of the golden rule. Beside the quartic constants, their amplitude has the cubic ones in second order, which cancel much of the quartic term where stiff bonds swing.", "Resonances, which the three-phonon rates already count, are subtracted from the four-phonon ones, and a rate that then falls below zero is set to zero.", "The direction of the lowest principal value lies 1° from the normal to b and c.", "The conductivity along a may not be converged, since the mesh of phonons has no more wavevectors along a than the coarser one that checks it.", "The conductivity would be 14% higher without four-phonon scattering, and unchanged in the relaxation-time approximation.", "Our own correction for the longest sound waves, which phono3py's mesh samples poorly, gives 10% of the conductivity.", "Tunnelling isn't calculated again for the mean values without four-phonon scattering, with one isotope of each element and in grains, but is held at 0.35 W/(m K).", "By the fitted force constants, the lowest optical mode at Γ is 79 cm⁻¹, with 70% of its kinetic energy on La and 23% on O (18% on O2); and the lowest mode of the waves that double the cell, at the zone-boundary point q = (1, 0, 0), is 46 cm⁻¹, moving the atoms mostly along b, with 85% of its kinetic energy on La and 14% on O.", "A separate calculation of its harmonic spectrum, by frozen waves, found no imaginary mode at its own wavevectors."]}, "run_times": {"this_property": ["Drawing of randomly displaced supercells: 3 s on 4 vCPUs (AMD EPYC).", "r²SCAN single point, 68 runs: from 10 s (54 atoms, 2×2×2 k-mesh) to 36 s (90 atoms, 4 k-points) on 16 vCPUs, summing to 19 min.", "r²SCAN single point, 14 runs: from 26 s to 33 s (both of those: 54 atoms, 6 k-points) on 4 vCPUs (AMD EPYC), summing to 6.8 min.", "r²SCAN DFPT permittivity and Born charges with their ground state (18 atoms, 72 k-points, further k-points of its own for the field's response): 18 s on 16 vCPUs (AMD EPYC).", "phono3py and our own script, phonon Boltzmann transport with three-phonon scattering and randomly sampled four-phonon processes, after a fit of force constants to given forces (18 atoms, 462 three-phonon q-points): 12 min on 16 vCPUs (AMD EPYC).", "Together these used 9.0 vCPU-hours."]}}